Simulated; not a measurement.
{"property": "adsorption energy", "adsorbate": "Me2S2", "adsorbate_name": "dimethyl disulfide", "adsorbate_formula": "C2H6S2", "surface": "bare Cu(111)", "series": ["Adsorption of Me2S2 on the metals, nitrides and oxides that meet in selective deposition, changing the surface"], "definition": "The energy of the slab with one adsorbate, less those of the relaxed clean slab and the free adsorbate, so that a negative one means binding. It has no zero-point, thermal or spin–orbit term.", "method": "Plane-wave PAW DFT, with a dipole correction and Gaussian smearing of 0.2 eV, extrapolated to none. r²SCAN+rVV10 relaxed the slabs at a cutoff of 570 eV with a shifted 2×2 mesh, and their energies are single points with a shifted 4×4 mesh. rev-vdW-DF2 and vdW-DF2 each relaxed the lowest structure and its references again, with no search of its own (so a looser form may be lower in it) and with the slab scaled to its own lattice, at 510 eV (570 for vdW-DF2). The free adsorbate is in a box, at Γ with 0.01 eV of smearing, relaxed from a conformer that the learned potential OrbMol chose. The DFT code's cutoffs are the middle of a smooth edge, and its single points have its search for lower electronic states. The slab's runs have no spin.", "slab": "The slab was cut from the bulk crystal, with 4 atomic layers. The lowest 2 are held at the bulk's places. Its cell has 64 Cu, and one adsorbate on one side, which is 1.14 per nm².", "search": "The learned potential PET-MAD with D3 and another learned potential proposed poses from 240 starts and 48 further moves. DFT took a few steps in 11 trials, and went on to relax 5. The search was for the whole molecule, and didn't look for its reactions, whose products may lie much lower. Starts were put in contact, so a barrier may lie between the gas and a structure here.", "known_errors": "Against 16 measured energies of NH₃ and small organic molecules on Cu, Ag, Au and Pt, r²SCAN+rVV10 failed our check. It missed them by 0.22 eV on average (31% of their mean), always binding too strongly, and changes between like cases by 0.22 eV (42%). The other methods' errors in the energies were 11% in rev-vdW-DF2, 34% in vdW-DF2 and 55% in RPBE (4 cases). Against the RPA on its own structures, on Cu, Ru, Mo and TiN, r²SCAN+rVV10 bound molecules more strongly by 0.42 eV on average (44%, in 38 cases), and atoms and radicals by 0.45 eV (12%, in 17). rev-vdW-DF2 did so by 21% and 13%. In 70 random cases, two searches that were at least as thorough as this one differed by over 0.05 eV in five (by up to 1.2 eV, or about 50%), and in a sixth only one of them found a minimum with the molecule whole. So a lower structure is missed in a few per cent or more. In 25 cases, 1.3 to 2 times the area moved the energy by 0.02 eV on average (1%), and 0.19 at most. On ten metallic faces two more held layers moved CO's and O's energies by 0.06 eV on average (2%), and by 0.13 at most.", "adsorption_energy_eV": {"r²SCAN+rVV10": -1.27, "rev-vdW-DF2": -1.04, "vdW-DF2": -0.56}, "agreement": "The 3 functionals agree on the sign. They span 0.71 eV, or 56% of r²SCAN+rVV10's value.", "lower_product_from_another_start": {"about": "So in r²SCAN+rVV10 the whole adsorbate is at best metastable. The barrier to this wasn't calculated and may be high, and other products may lie lower.", "binding": "It is split into 2 × CH3S (bonded to the surface's Cu). Within the adsorbate 1 S–S bond opened.", "energy_from_the_same_zero_eV": {"r²SCAN+rVV10": -2.72, "rev-vdW-DF2": -2.24, "vdW-DF2": -1.59}}, "log10_of_the_desorption_rate_per_s": {"about": "Only an estimate, which takes the binding energy for the barrier. Its prefactor of 1e16 per second is assumed, and could be off by two or three powers of ten. Each 0.1 eV of error in the energy is about another, and r²SCAN+rVV10 mostly binds too strongly, so the true rate is probably higher, and may lie outside the range. A reaction may come first.", "150 °C": {"r²SCAN+rVV10": 1, "range_over_the_functionals": [1, 9]}, "300 °C": {"r²SCAN+rVV10": 5, "range_over_the_functionals": [5, 11]}}, "in_r²SCAN+rVV10": {"geometry": {"about": "A bond here is a distance within 0.4 Å of the sum of two covalent radii, or 0.3 Å with H.", "binding": "2 of its S are each bonded to 1 Cu of the surface.", "bonds_to_the_surface": {"adsorbate S (which had bonds to 1 C and 1 S) to surface Cu": {"ang": [2.31, 2.31], "bond_index_ICOBI": [0.21, 0.21]}}, "height_of_its_lowest_S_over_the_outermost_Cu_ang": 2.36, "its_most_changed_bonds_free_and_adsorbed_ang": {"S–S": [[2.029, 2.098]]}, "largest_move_in_the_slab_but_for_H_ang": {"Cu": 0.1}, "shortest_distance_to_its_periodic_images_ang": 4.98}, "parts_of_the_energy_eV": {"straining_the_slab": 0.09, "straining_the_adsorbate": 0.13, "between_its_periodic_images_without_the_slab": 0.0, "joining_the_two_in_those_shapes": -1.49}, "rVV10's_term_within_the_whole_eV": -0.49, "bader_charges_e": {"net_on_the_adsorbate's_atoms": 0.08, "at_its_closest_bonds_before_and_after": {"adsorbate S (which had bonds to 1 C and 1 S)": [-0.01, -0.03], "surface Cu": [-0.03, 0.09]}}, "dipole_of_the_free_adsorbate_debye": 2.06, "work_function_clean_and_covered_eV": [4.93, 3.37], "d_band_centre_of_the_clean_site_from_the_fermi_level_eV": {"Cu": -2.61}, "structure": {"about": "In Å, from the slab's nearest atom, with z along the outward normal.", "cell_ang": [[10.07, 0.0, 0.0], [-5.035, 8.721, 0.0], [0.0, 0.0, 27.0]], "adsorbate": ["C -1.23 0.24 3.19", "S 0.34 0.13 2.28", "S 0.98 2.13 2.28", "C 2.55 2.02 3.19", "H -1.68 -0.75 3.08", "H -1.87 0.98 2.72", "H -1.03 0.47 4.23", "H 2.36 1.79 4.23", "H 3.19 1.28 2.72", "H 3.00 3.01 3.08"], "nearest_atoms_of_the_slab": ["Cu 0.00 0.00 0.00", "Cu 1.32 2.25 0.00", "Cu 3.84 2.21 -0.11", "Cu -2.52 0.03 -0.10", "Cu -1.27 2.23 -0.13", "Cu 2.59 0.01 -0.13", "Cu 0.02 4.42 -0.10", "Cu 1.30 -2.17 -0.10", "Cu 2.56 4.42 -0.09", "Cu -1.25 -2.17 -0.09", "Cu 5.07 0.03 -0.08", "Cu -3.75 2.22 -0.08"]}}, "as_the_other_functionals_relaxed_it": {"rev-vdW-DF2": {"lattice_longer_by_percent": 1.3, "bond_from_its_S_to_Cu_ang": 2.34}, "vdW-DF2": {"lattice_longer_by_percent": 5.4, "bond_from_its_S_to_Cu_ang": 2.61}}, "orbital_levels_from_the_vacuum_eV": {"about": "An empty level within 1.2 eV of the vacuum is left out.", "r²SCAN+rVV10": {"free_adsorbate": {"highest_filled": -5.75}}}, "runs_below": "They are those on the slab with its adsorbate, and any that ran out of memory. The references' had like inputs, and are left out with their warnings. The first steps were stopped after six on purpose, which the DFT code can call a failure.", "run_times": ["relaxations with a learned potential, and not DFT (74 atoms): 17 s on one shared H100.", "search for poses with the learned potential PET-MAD-S 1.6.0 and D3 (74 atoms): 835 s on 16 vCPUs (Intel Xeon).", "r²SCAN+rVV10 first steps from several poses in the DFT code, 4 runs (74 atoms): 203 to 948 s each on 8 vCPUs (AMD EPYC, Intel Xeon).", "r²SCAN+rVV10 relaxation, 3 runs (74 atoms): 366 to 672 s each on 8 vCPUs (AMD EPYC).", "r²SCAN+rVV10 single point, 2 runs (74 atoms): 250 to 651 s each on 16 vCPUs (AMD EPYC).", "rev-vdW-DF2 relaxation, 2 runs (74 atoms): 149 to 246 s each on 8 vCPUs (AMD EPYC).", "rev-vdW-DF2 single point, 2 runs (74 atoms): 60 to 111 s each on 16 vCPUs (AMD EPYC).", "vdW-DF2 relaxation, 2 runs (74 atoms): 158 to 282 s each on 8 vCPUs (AMD EPYC).", "vdW-DF2 single point, 2 runs (74 atoms): 114 to 134 s each on 16 vCPUs (AMD EPYC)."]}